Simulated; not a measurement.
{"film": "Ru", "face": "Ru(0001)", "precursor": "Ru(C6H6)(tmm)", "co_reactants": ["HI", "H2"], "abbreviations": {"tmm": "trimethylenemethane, C4H6", "C6H6": "benzene, C6H6"}, "about": "A calculated cycle of thermal atomic layer deposition (ALD), in growth on one face of the film itself, so it says nothing of nucleation on another material. Its values are calculated, and use a measurement only where they say so. The precursor and the process may never have been tried, and volatility wasn't calculated. * marks an adsorbed species, (g) a gas and (s) a solid. Formulas show which atoms are joined, and no multiple bonds.", "caveat": "In rev-vdW-DF2's tests of this slab with Cl, CO and an adatom, a finer k-mesh than the energies' moved an energy of adsorption by up to 0.01 eV (0.5%), a wider cell (where the site was the same) by 0.01 eV (0.6%), and more held layers by 0.07 eV (3.3%), where the percentages are of those energies' mean size.", "series": ["Thermal ALD on Ru(0001) with HI and then H2, in which the metal's precursor changes", "Thermal ALD on Ru(0001) from Ru(C6H6)(tmm), in which the co-reactant changes", "Thermal ALD from Ru(C6H6)(tmm) and HI and then H2, in which the film or its face changes"], "conditions": "Ru(C6H6)(tmm) at 10 Pa for 2 s, then HI at 100 Pa for 10 s, then H2 at 100 Pa for 10 s, each followed by 5 s in vacuum.", "method": {"slab": "The slab was cut from the crystal at rev-vdW-DF2's lattice (a = 2.711, c = 4.276 Å), and is 6.4 Å thick, with its lowest 50% of atoms held.", "dft": "Plane-wave PAW DFT in our DFT code. Each adsorbed fragment and each step was calculated alone on a slab about 11 to 14 Å wide. Learned potentials proposed poses and paths, and rev-vdW-DF2 gave the structures and the adsorbates' harmonic vibrations. r²SCAN+rVV10, optB88-vdW and RPBE are single points on those. optB88-vdW is close kin to rev-vdW-DF2, so their agreement shows little. RPBE has no dispersion, and can leave a molecule unbound on those structures, which acts as a false barrier to its landing, so its kinetics means little for bulky precursors.", "network": "The steps were listed by rule: the loss of each ligand, the scissions of small fragments, chosen transfers of H and of ligands, and the ways to volatile products. A step outside that list may be faster. A metal complex or silane that any of our cycles doses is taken only in the pose in which it lands, even where a step makes it on the face. Some have a form that is lower by 0.2 to about 2 eV, so such a step can be far too slow. A larger ligand breaks down only by the one or two routes that a rough search with the learned potential PET-MAD found easiest, and takes H in one order. That choice matters: for one Ru precursor, adding other cycles' carbon fragments cut the growth 7 to 600 times, and the precursor's own deposition thousands of times.", "rates": "Harmonic transition-state theory, on the adsorbates' own modes less a saddle's lowest, with those under 50 cm⁻¹ raised to that, and ideal gases with their full entropy. There's no tunnelling, and equivalent paths count once. Diffusion and a molecule's landing in its adsorbed state are assumed to have no barrier. An atom joins or leaves a solid, with no barrier, as a bare adatom. On a flat face a lone one usually lies well above the solid, so the last ligand may leave more easily at a real step or island. A metal atom can also do so with one of the face's O, as at a kink, and in a further run with one halogen. Either can give etching, which may or may not be real. Where DFT's layers of a compound film's own elements, or of Al or Zn, gather into islands, atoms also pass straight between those and the solids, which can speed etching as well as growth, though a step's values are a lone adatom's. Other atoms first have to leave theirs.", "simulation": "Our own mean-field rate equations, with 15 sites a nm² and nothing fitted to measurements, ran from the clean face for up to 100 cycles. Residues can go on building up for thousands, so even a growth that isn't marked as still changing may later fall, or stop. By-products never return, one with a metal, Si or B but no C or H leaves no faster than its vapour pressure in that functional allows (where it isn't also a reactant, and the calculated solids and 100 Pa of O2 can make it up; RPBE's is often many powers of ten above the others', and can give false etching), and the face keeps its structure. In a cycle, residues stay on top and block the face, and a solid that their chemical potentials favour is only noted. The precursor was also run by itself, on the steps that all its cycles on this face share, and once more with its metal's carbides, nitrides, oxides and phosphides free to grow and one atomic layer of the film within reach. Any carbon of its own can also become graphite, with no barrier, in a third such run, and in no other. In those three its own O, and its N except on a nitride, are crowded as its other fragments are. No other solid has a surface of its own, so the model can miss the growth of an oxide that ends a real window. The cycles ended sooner only where they repeated exactly, or were very slow to integrate. Any others are marked as still changing if their deposit varied by over 5% plus 0.005 atoms a nm² in the last 30, unless they swing. A swing's mean can depend on the time steps. Bare foreign adatoms that are under 1e-20 a site name no solid, unless the face also holds islands of them, or bare carbon chains.", "crowding": "A fragment's binding weakens as in DFT's layers of it, or of one with the same two or more atoms other than H, and steeply beyond the densest, which a small cell can make too sharp for a large ligand. Any other, and NH3, is raised by the layer's spreading pressure times its van der Waals footprint, and if it's volatile by at most its binding. Any attraction in DFT's layers is left out, unless single atoms gather into islands. A gas with a calculated vapour pressure counts as volatile above 1e-4 Pa, a sharp switch that can itself start or stop the growth. Only this cycle's own layers lend their curves, so another cycle on this face may crowd the same fragment differently. A molecule that may lie on top of the layer takes almost no room, so one that evaporates slowly can pile up past a layer. A metal complex's saddle is raised as its reactants are, and any other by the mean of its two sides. There are no hydrogen bonds between unlike species, so NH3 and H2O are hindered too much. In 5678 of our rev-vdW-DF2 calculations of a fragment or a saddle in a layer of another, made after this rule was chosen, the mean rise was 0.52 eV, and 0.80 eV by this rule, whose mean error was 0.50 eV (77% of the rises' mean size). 40% of those layers were of O, CO, Cl or F, and 75% on pure metals. A full layer can jam, since a step's products need their whole size in it, which can give a false lack of growth. Growth can be very sensitive to those sizes: making one residue 7% smaller cut one cycle's a hundredfold, and giving fragments that differ only in H their own sizes, in place of one, moved some onsets by over 200 K, in several functionals alike. The model also assumes that H crowds only H, that bare metal atoms crowd only each other, that a co-reactant's own O, N, halogen, Si, B, Al or Zn species crowd only each other (but for O beside a halide or oxide precursor), and that all the rest crowd each other. In DFT's layers those groups do crowd each other. The assumption stands in for a real layer's defects and for reactions on top of it, so the groups' amounts can add up to more than a real face holds. One further run has a single group. Where a layer was calculated in two cells, and its lone fragment binds more strongly in the wider one than in the narrower, that gain is left out, as is any smaller repulsion."}, "checks_against_measurements": ["This model missed our pass mark against published processes (70% of each outcome right, and temperatures within 50 K, better than guessing their median and 75% in order). So did an earlier version, whose cases guided its changes. It ran at its own doses, on flat faces, and is fitted to no case, but wasn't built blind to any. Growth counted, self-limited or not, at any temperature that the paper tried, unless one foreign solid stayed favoured. The figures are rev-vdW-DF2's. Its new cases are too few for a pass. Of 6 processes that grew the metal, it grew it in 3, but all of those are just old cases with one more dose. In 6 that grew an oxide or a nitride, it grew no metal, but nothing else either. For 7 precursors, its temperatures of decomposition were a mean 219 K from the published ones (42% of the absolute temperature; +162 K with its sign), or 120 K (23%; +40 K) if their carbon can become graphite, against 85 K for guessing their median. Many of the published ones are only upper bounds, and one is disputed. On the old cases, which are no test of the changes, it grew the metal in 19 of the 24 that did (RPBE in 4, and rev-vdW-DF2 in 2 if every adsorbate crowds every other), and wrongly in 3 of the 11 that didn't. It was off by 78 K (16%; +58 K) in 18 lowest reported temperatures of growth, against 47 K for guessing, and by 267 K (50%; +255 K) in 8 of decomposition, or 126 K (24%; +37 K) with graphite, against 86 K. Temperatures outside 50 to 650 °C count as those ends, and without graphite 9 of the 15 precursors didn't decompose below 650 °C. Most of the processes that grew the metal burn the ligands of Ru, Rh or Ir, and none confirms the model's growth from a chloride, or of a silicide or an aluminide.", "Against the tabulated enthalpies of 26 whole reactions of 12 precursors (halides, carbonyls and RuO₄), for each molecule of precursor, the mean absolute error was 1.57 eV (47% of the mean size) in rev-vdW-DF2, 1.59 (47%) in r²SCAN+rVV10, 1.94 (57%) in optB88-vdW and 1.76 (52%) in RPBE. Every one was too far uphill in every method, so the methods' spread doesn't show this error. VASP repeated three of them in all but RPBE, and was a further 0.05 to 0.36 eV uphill (2% to 13% of the error). In rev-vdW-DF2, 93 differences between them of over 0.3 eV (5.1 on average) were 15% off, and 95% had the right sign. So rev-vdW-DF2 missed our pass mark (0.5 eV and 15%). For 3 that burn two precursors' ligands, the mean absolute error was 5.53 eV (8.9% of the mean size) in rev-vdW-DF2, 4.46 (7.1%) in r²SCAN+rVV10, 5.67 (9.1%) in optB88-vdW and 4.88 (7.8%) in RPBE. So rev-vdW-DF2 missed our pass mark (the same).", "Against 15 barriers of small molecules on Ru, Rh, Ir and NiAl, derived from measurements (three are those of functionals that match molecular beams, one of them RPBE), the mean absolute error was 0.41 eV (46% of the mean size) in rev-vdW-DF2, 0.50 (55%) in r²SCAN+rVV10, 0.35 (39%) in optB88-vdW and 0.16 (18%) in RPBE. On average rev-vdW-DF2 put the 7 from the gas 0.56 eV (77%) too low, the 5 splittings on the surface 0.29 eV (31%) too low and the 3 recombinations 0.28 eV (22%) too high. In rev-vdW-DF2, 29 differences between them of over 0.2 eV (0.87 on average) were 58% off, and 86% had the right sign. So rev-vdW-DF2 missed our pass mark (0.2 eV and 25%, with differences under 50% off and 85% right in sign). RPBE met it. Trends between faces are barely tested. No measured case had a halogen, a precursor or a large ligand, or was on Mo or a silicide.", "Against 9 binding energies of H, O and small molecules on Ru, Rh and Ir, derived from measurements, the mean absolute error was 0.33 eV (29% of the mean size) in rev-vdW-DF2, 0.49 (43%) in r²SCAN+rVV10, 0.33 (29%) in optB88-vdW and 0.29 (25%) in RPBE. In rev-vdW-DF2, all of them were too strong. RPBE's error is mostly that of NH₃ and two alkanes, which it binds too weakly or not at all. In rev-vdW-DF2, 7 differences between them of over 0.2 eV (0.61 on average) were 25% off, and 100% had the right sign. So rev-vdW-DF2 missed our pass mark (0.2 eV and 25%, with differences under 50% off and 85% right in sign). Trends between faces are barely tested. No measured case had a halogen, a precursor or a large ligand, or was on Mo or a compound."], "this_network": {"fragments": 74, "steps": {"with a saddle": 85, "with an estimated top": 3, "dropped, since a fragment of theirs falls apart by itself": 1}, "layers": 9}, "how_steps_are_given": "Each functional's list is the reaction energy and the barrier (electronic, in eV), and log10 of the rate constant per second at 200, 300 and 400 °C. All are for the bare face, and count from reactants that lie apart, so crowding changes them. A rate is the constant times each reactant's coverage, and a landing's is for one site at its dose's pressure. The bonds and the prefactor are rev-vdW-DF2's, and the prefactor goes with the electronic barrier at 300 °C. The lists of fastest steps rank only scissions, chosen transfers and desorption, and not additions or most other reverse steps, which may be faster.", "cycle": {"simulation": "rev-vdW-DF2's at 300 °C", "outcome": "self-limited growth, with solid C favoured", "its last cycle's balance for each Ru atom, to two figures, without traces but with side reactions, which an endless supply of gas can make huge": "Ru(C6H6)(tmm)(g) + 11 HI(g) → Ru(s) + 0.88 C6H6(g) + 0.48 CH3CHCH2(g) + 1.1 C2H4(g) + 2.8 H2(g) + 5.3 I2(g) + 1.1 CH4(g)", "doubt": "For its gases to leave at 300 °C, the model's crowding has to weaken their binding: I2's by at least 3.2 eV. On a real face they may stay, or react in another way.", "route": "One closed route along that cycle's net flows, for one unit of Ru. Others run beside it, so its net reaction needn't be the balance. On balance this route takes up no HI.", "net": {"reaction": "Ru(C6H6)(tmm)(g) + H2(g) → Ru(s) + C6H6(g) + 2 C2H4(g)", "electronic energy, and free energy at 200, 300 and 400 °C with each gas at 1 bar, in eV": {"rev-vdW-DF2": [-1.18, -2.03, -2.23, -2.42], "r²SCAN+rVV10": [-1.12, -1.97, -2.17, -2.36], "optB88-vdW": [-1.3, -2.15, -2.34, -2.53], "RPBE": [-1.54, -2.4, -2.59, -2.78]}, "agreement": "The functionals agree on the sign at 300 °C, where they differ by up to 0.42 eV, or 18% of its mean size.", "by_other_methods": {"about": "Enthalpy at 298 K, partly from measurement. The gases and the solid's free atoms are in each method, in Gaussians, with rev-vdW-DF2's vibrations. The atoms condense by their elements' measured enthalpies of sublimation (CRC Handbook, 2000), and a compound forms from its elements in rev-vdW-DF2. It has no spin–orbit coupling, whose lowering of a heavy atom would put deposition further downhill. No rate or simulation uses it. Against the tabulated enthalpies of 12 reductions of gaseous halides and oxides by H₂, the mean absolute error was 0.46 eV (20% of the mean size) in ωB97M-V, 0.55 (23%) in ωB97M(2) and 0.35 (15%) in CCSD(T). So ωB97M-V missed our pass mark (0.5 eV and 15%). On the 26 reactions by which the slabs' methods were checked, the mean absolute error was 0.72 eV (21% of the mean size) in ωB97M-V, 0.85 (25%) in ωB97M(2) and 0.32 (9.4%) in CCSD(T). On the 3 that burn ligands, the mean absolute error was 1.68 eV (2.7% of the mean size) in ωB97M-V, 1.68 (2.7%) in ωB97M(2) and 0.32 (2.1%) in CCSD(T) (on the 1 that gave a value). No scored case had Rh or Ir.", "enthalpy_at_25_°C_eV": {"CCSD(T)": -0.99, "ωB97M-V": -1.64, "ωB97M(2)": -0.62}}}, "doses": [{"dose": "Ru(C6H6)(tmm)", "sum": "Ru(C6H6)(tmm)(g) → Ru(s) + C6H6(g) + CH2CC* + 1/3 CCHC* + 11/6 H2(g)", "steps": [{"step": "Ru(C6H6)(tmm)(g) → Ru(C6H6)(tmm)*", "rev-vdW-DF2": [-1.74, 0.0, 3.7, 3.7, 3.6], "r²SCAN+rVV10": [-2.09, 0.0, 3.7, 3.7, 3.6], "optB88-vdW": [-1.64, 0.0, 3.7, 3.7, 3.6], "RPBE": [0.19, 0.19, -2.0, -1.5, -1.1]}, {"step": "Ru(C6H6)(tmm)* → Ru(CH2C(CH)CH2)(C6H6)* + H*", "rev-vdW-DF2": [-2.59, 0.62, 7.4, 8.3, 8.9], "r²SCAN+rVV10": [-2.74, 0.66, 7.0, 7.9, 8.6], "optB88-vdW": [-2.54, 0.66, 7.0, 7.9, 8.6], "RPBE": [-2.11, 0.4, 9.7, 10.2, 10.5], "bonds_at_the_saddle": "C–H 1.51 Å", "log10_prefactor": 13.7}, {"step": "Ru(CH2C(CH)CH2)(C6H6)* → Ru(C6H6)* + CH2C(CH)CH2*", "rev-vdW-DF2": [0.04, 0.33, 9.6, 10.2, 10.6], "r²SCAN+rVV10": [-0.04, 0.32, 9.6, 10.2, 10.6], "optB88-vdW": [0.05, 0.33, 9.6, 10.2, 10.6], "RPBE": [-0.12, 0.29, 10.0, 10.5, 10.9], "bonds_at_the_saddle": "Ru–C 2.75 Å", "log10_prefactor": 13.1}, {"step": "Ru(C6H6)* → Ru* + C6H6*", "note": "Its top is the highest of several saddles.", "rev-vdW-DF2": [-0.42, 0.63, 5.4, 6.4, 7.1], "r²SCAN+rVV10": [-0.5, 0.64, 5.3, 6.4, 7.1], "optB88-vdW": [-0.25, 0.75, 4.1, 5.3, 6.2], "RPBE": [0.34, 1.38, -2.7, -0.2, 1.5], "bonds_at_the_saddle": "Ru–C 2.63 Å", "log10_prefactor": 11.9}, {"step": "C6H6* → C6H6(g)", "rev-vdW-DF2": [2.45, 2.45, -9.6, -5.1, -1.9], "r²SCAN+rVV10": [2.83, 2.83, -13.7, -8.5, -4.8], "optB88-vdW": [2.2, 2.2, -7.0, -2.9, -0.1], "RPBE": [0.64, 0.64, 9.6, 10.8, 11.6], "log10_prefactor": 16.4}, {"step": "CH2C(CH)CH2* → CH2C(C)CH2* + H*", "rev-vdW-DF2": [-0.33, 0.27, 11.1, 11.5, 11.8], "r²SCAN+rVV10": [-0.38, 0.26, 11.2, 11.6, 11.8], "optB88-vdW": [-0.29, 0.3, 10.7, 11.2, 11.5], "RPBE": [-0.29, 0.3, 10.7, 11.2, 11.5], "bonds_at_the_saddle": "C–H 1.59 Å", "log10_prefactor": 13.8}, {"step": "CH2C(C)CH2* → CH2C(C)CH* + H*", "rev-vdW-DF2": [0.1, 0.64, 7.6, 8.6, 9.3], "r²SCAN+rVV10": [0.06, 0.63, 7.7, 8.7, 9.4], "optB88-vdW": [0.21, 0.74, 6.5, 7.7, 8.5], "RPBE": [0.19, 0.72, 6.8, 7.9, 8.7], "bonds_at_the_saddle": "C–H 1.65 Å", "log10_prefactor": 14.2}, {"step": "CH2C(C)CH* → CH2CC* + CH*", "times": "1/3", "rev-vdW-DF2": [-0.5, 0.8, 5.6, 7.0, 8.0], "r²SCAN+rVV10": [-0.6, 0.85, 5.0, 6.5, 7.6], "optB88-vdW": [-0.48, 0.77, 5.9, 7.2, 8.2], "RPBE": [-0.49, 0.66, 7.0, 8.2, 9.0], "bonds_at_the_saddle": "C–C 1.87 Å", "log10_prefactor": 14.0}, {"step": "CH2C(C)CH* → CH2C(C)C* + H*", "times": "2/3", "rev-vdW-DF2": [0.2, 0.74, 6.7, 7.8, 8.6], "r²SCAN+rVV10": [0.14, 0.72, 6.9, 8.0, 8.8], "optB88-vdW": [0.31, 0.85, 5.5, 6.8, 7.8], "RPBE": [0.33, 0.88, 5.2, 6.6, 7.6], "bonds_at_the_saddle": "C–H 1.65 Å", "log10_prefactor": 14.3}, {"step": "CH2C(C)C* → CH2CC* + C*", "times": "2/3", "rev-vdW-DF2": [-0.64, 0.5, 8.3, 9.3, 9.9], "r²SCAN+rVV10": [-0.77, 0.55, 7.8, 8.8, 9.5], "optB88-vdW": [-0.68, 0.42, 9.2, 10.0, 10.5], "RPBE": [-0.7, 0.29, 10.6, 11.1, 11.5], "bonds_at_the_saddle": "C–C 1.89 Å", "log10_prefactor": 13.7}, {"step": "CH* + C* → CHC*", "times": "1/3", "rev-vdW-DF2": [0.3, 1.35, -1.4, 1.1, 2.9], "r²SCAN+rVV10": [0.41, 1.48, -2.8, 0.0, 1.9], "optB88-vdW": [0.32, 1.36, -1.5, 1.1, 2.8], "RPBE": [0.26, 1.31, -0.9, 1.5, 3.2], "bonds_at_the_saddle": "C–C 2.12 Å", "log10_prefactor": 13.0}, {"step": "CHC* + C* → CCHC*", "times": "1/3", "rev-vdW-DF2": [0.33, 1.23, 0.0, 2.3, 3.9], "r²SCAN+rVV10": [0.47, 1.34, -1.1, 1.4, 3.1], "optB88-vdW": [0.3, 1.25, -0.1, 2.2, 3.8], "RPBE": [0.27, 1.23, 0.1, 2.3, 3.9], "bonds_at_the_saddle": "C–C 1.90 Å", "log10_prefactor": 13.1}, {"step": "2 H* → H2*, with no saddle by assumption", "times": "11/6", "note": "Many starts of H2* fell apart as they relaxed on the learned potential PET-MAD, so the simulation lets it split and rejoin with no saddle, beside any path that has one. DFT didn't test that.", "reaction_energy_eV": {"rev-vdW-DF2": 0.71, "r²SCAN+rVV10": 0.77, "optB88-vdW": 0.67, "RPBE": 0.66}}, {"step": "H2* → H2(g)", "times": "11/6", "rev-vdW-DF2": [0.52, 0.52, 9.1, 9.9, 10.5], "r²SCAN+rVV10": [0.69, 0.69, 7.3, 8.5, 9.3], "optB88-vdW": [0.44, 0.44, 9.9, 10.6, 11.1], "RPBE": [0.28, 0.28, 11.6, 12.0, 12.3], "log10_prefactor": 14.5}, {"step": "Ru* → Ru(s)", "reaction_energy_eV": {"rev-vdW-DF2": -1.34, "r²SCAN+rVV10": -1.37, "optB88-vdW": -1.26, "RPBE": -1.24}}]}, {"dose": "H2", "sum": "CH2CC* + 1/3 CCHC* + 17/6 H2(g) → 2 C2H4(g)", "steps": [{"step": "CH2CC* → CH2C* + C*", "rev-vdW-DF2": [-0.57, 1.02, 2.2, 4.1, 5.4], "r²SCAN+rVV10": [-0.69, 1.01, 2.3, 4.1, 5.4], "optB88-vdW": [-0.57, 1.03, 2.1, 4.0, 5.3], "RPBE": [-0.53, 1.03, 2.1, 4.0, 5.3], "bonds_at_the_saddle": "C–C 2.02 Å", "log10_prefactor": 13.1}, {"step": "CCHC* → CHC* + C*", "times": "1/3", "rev-vdW-DF2": [-0.33, 0.91, 4.3, 5.9, 7.1], "r²SCAN+rVV10": [-0.47, 0.86, 4.7, 6.3, 7.4], "optB88-vdW": [-0.3, 0.95, 3.9, 5.6, 6.8], "RPBE": [-0.27, 0.96, 3.7, 5.5, 6.7], "bonds_at_the_saddle": "C–C 1.90 Å", "log10_prefactor": 13.9}, {"step": "H2(g) → H2*", "times": "17/6", "rev-vdW-DF2": [-0.52, 0.0, 5.8, 5.7, 5.7], "r²SCAN+rVV10": [-0.69, 0.0, 5.8, 5.7, 5.7], "optB88-vdW": [-0.44, 0.0, 5.8, 5.7, 5.7], "RPBE": [-0.28, 0.0, 5.8, 5.7, 5.7]}, {"step": "H2* → 2 H*, with no saddle by assumption", "times": "17/6", "note": "Many starts of H2* fell apart as they relaxed on the learned potential PET-MAD, so the simulation lets it split and rejoin with no saddle, beside any path that has one. DFT didn't test that.", "reaction_energy_eV": {"rev-vdW-DF2": -0.71, "r²SCAN+rVV10": -0.77, "optB88-vdW": -0.67, "RPBE": -0.66}}, {"step": "CH2C* + H* → CH2CH*", "times": "2", "rev-vdW-DF2": [0.52, 0.62, 6.5, 7.7, 8.5], "r²SCAN+rVV10": [0.57, 0.66, 6.1, 7.3, 8.2], "optB88-vdW": [0.5, 0.62, 6.5, 7.7, 8.5], "RPBE": [0.49, 0.6, 6.7, 7.8, 8.6], "bonds_at_the_saddle": "C–H 1.52 Å", "log10_prefactor": 13.1}, {"step": "CH2CH* + H* → C2H4*", "times": "2", "rev-vdW-DF2": [0.31, 0.59, 6.7, 7.9, 8.7], "r²SCAN+rVV10": [0.35, 0.62, 6.4, 7.6, 8.4], "optB88-vdW": [0.27, 0.59, 6.7, 7.9, 8.7], "RPBE": [0.28, 0.58, 6.8, 8.0, 8.7], "bonds_at_the_saddle": "C–H 1.57 Å", "log10_prefactor": 13.1}, {"step": "C2H4* → C2H4(g)", "times": "2", "rev-vdW-DF2": [1.45, 1.45, 1.4, 4.1, 6.0], "r²SCAN+rVV10": [1.72, 1.72, -1.5, 1.7, 3.9], "optB88-vdW": [1.28, 1.28, 3.3, 5.6, 7.3], "RPBE": [0.53, 0.53, 11.2, 12.2, 12.9], "log10_prefactor": 16.9}, {"step": "CHC* + H* → C2H2*", "times": "2/3", "rev-vdW-DF2": [0.07, 0.75, 5.4, 6.8, 7.8], "r²SCAN+rVV10": [0.15, 0.8, 4.9, 6.4, 7.5], "optB88-vdW": [0.02, 0.75, 5.4, 6.9, 7.8], "RPBE": [0.01, 0.74, 5.5, 6.9, 7.9], "bonds_at_the_saddle": "C–H 1.59 Å", "log10_prefactor": 13.4}, {"step": "C2H2* → 2 CH*", "times": "2/3", "rev-vdW-DF2": [-0.42, 0.8, 4.8, 6.2, 7.2], "r²SCAN+rVV10": [-0.53, 0.82, 4.5, 6.0, 7.0], "optB88-vdW": [-0.45, 0.78, 5.0, 6.3, 7.3], "RPBE": [-0.38, 0.79, 4.9, 6.3, 7.3], "bonds_at_the_saddle": "C–C 2.09 Å", "log10_prefactor": 13.2}, {"step": "CH* + C* → CHC*", "times": "4/3", "values": "as above"}, {"step": "CHC* + H* → CH2C*", "rev-vdW-DF2": [0.1, 0.9, 3.8, 5.4, 6.6], "r²SCAN+rVV10": [0.18, 0.94, 3.3, 5.1, 6.3], "optB88-vdW": [-0.03, 0.91, 3.7, 5.4, 6.6], "RPBE": [-0.05, 0.89, 3.9, 5.6, 6.8], "bonds_at_the_saddle": "C–H 1.48 Å", "log10_prefactor": 13.4}]}]}, "competing_reactions": {"fastest_steps_of_each_reactant_and_ligand": {"Ru(C6H6)(tmm)*": [{"step": "Ru(C6H6)(tmm)* → Ru(CH2C(CH)CH2)(C6H6)* + H*", "values": "as above"}, {"step": "Ru(C6H6)(tmm)* → Ru(cyclo[CCHCHCHCHCH])(tmm)* + H*", "rev-vdW-DF2": [-3.18, 0.7, 6.6, 7.6, 8.3], "r²SCAN+rVV10": [-3.56, 0.69, 6.6, 7.7, 8.4], "optB88-vdW": [-2.86, 0.78, 5.7, 6.9, 7.7], "RPBE": [-1.95, 0.75, 6.0, 7.2, 8.0], "bonds_at_the_saddle": "C–H 1.60 Å", "log10_prefactor": 13.7}, {"step": "Ru(C6H6)(tmm)* → Ru(tmm)* + C6H6*", "note": "Its top isn't a converged saddle, but is held where a learned potential's was.", "rev-vdW-DF2": [-2.85, -0.3, 1.8, 3.3], "r²SCAN+rVV10": [-3.17, 1.17, 0.1, 2.2, 3.6], "optB88-vdW": [-2.63, 1.16, 0.2, 2.2, 3.6], "RPBE": [-1.77, 1.18, 0.0, 2.0, 3.5], "log10_prefactor": 12.4}, {"step": "Ru(C6H6)(tmm)* → Ru(C6H6)(tmm)(g)", "rev-vdW-DF2": [1.74, 1.74, -1.8, 1.4, 3.5], "r²SCAN+rVV10": [2.09, 2.09, -5.6, -1.8, 0.9], "optB88-vdW": [1.64, 1.64, -0.8, 2.2, 4.3], "RPBE": [-0.19, 0.0, 13.0, 13.1, 13.1], "log10_prefactor": 16.6}], "HI*": [{"step": "HI* → H* + I*", "note": "Its top isn't a converged saddle, but is held where a learned potential's was.", "rev-vdW-DF2": [-2.42, 0.0, 12.5, 12.5, 12.5], "r²SCAN+rVV10": [-2.64, 0.0, 12.5, 12.5, 12.5], "optB88-vdW": [-2.32, 0.0, 12.4, 12.4, 12.4], "RPBE": [-2.24, 0.02, 12.3, 12.3, 12.3], "log10_prefactor": 12.5}, {"step": "HI* → HI(g)", "rev-vdW-DF2": [0.78, 0.78, 6.7, 8.0, 8.9], "r²SCAN+rVV10": [0.9, 0.9, 5.5, 7.0, 8.1], "optB88-vdW": [0.77, 0.77, 6.8, 8.1, 9.0], "RPBE": [0.17, 0.17, 13.0, 13.1, 13.1], "log10_prefactor": 14.9}], "H2*": [{"step": "H2* → 2 H*", "rev-vdW-DF2": [-0.71, 0.04, 13.0, 13.1, 13.1], "r²SCAN+rVV10": [-0.77, 0.02, 13.0, 13.1, 13.1], "optB88-vdW": [-0.67, 0.05, 13.0, 13.1, 13.1], "RPBE": [-0.66, 0.04, 13.0, 13.1, 13.1], "bonds_at_the_saddle": "H–H 1.18 Å", "log10_prefactor": 13.4}, {"step": "H2* → H2(g)", "values": "as above"}], "tmm*": [{"step": "tmm* → CH2C(CH)CH2* + H*", "rev-vdW-DF2": [0.2, 0.77, 6.4, 7.6, 8.4], "r²SCAN+rVV10": [0.14, 0.75, 6.6, 7.7, 8.5], "optB88-vdW": [0.34, 0.91, 5.0, 6.4, 7.4], "RPBE": [0.33, 0.88, 5.2, 6.6, 7.6], "bonds_at_the_saddle": "C–H 1.60 Å", "log10_prefactor": 14.4}], "C6H6*": [{"step": "C6H6* → cyclo[CCHCHCHCHCH]* + H*", "rev-vdW-DF2": [0.28, 0.84, 5.3, 6.6, 7.6], "r²SCAN+rVV10": [0.26, 0.86, 5.0, 6.4, 7.4], "optB88-vdW": [0.35, 0.9, 4.6, 6.1, 7.1], "RPBE": [0.34, 0.89, 4.7, 6.2, 7.2], "bonds_at_the_saddle": "C–H 1.66 Å", "log10_prefactor": 14.0}, {"step": "C6H6* → C6H6(g)", "values": "as above"}]}, "the_precursor_alone": {"about": "One dose and purge of the precursor on the clean face at 400 °C, in rev-vdW-DF2's simulation.", "gases_given_off_less_taken_up_per_nm2": {"H2(g)": 7.4, "Ru(C6H6)(tmm)(g)": -2.1, "C6H6(g)": 0.92}, "left_on_each_nm2": {"CCHC*": 5.3}, "one_of_its_routes": "Ru(C6H6)(tmm)(g) → Ru(s) + C6H6(g) + 4/3 CCHC* + 7/3 H2(g)", "steps": [{"step": "Ru(C6H6)(tmm)(g) → Ru(C6H6)(tmm)*", "values": "as above"}, {"step": "Ru(C6H6)(tmm)* → Ru(CH2C(CH)CH2)(C6H6)* + H*", "values": "as above"}, {"step": "Ru(CH2C(CH)CH2)(C6H6)* → Ru(C6H6)* + CH2C(CH)CH2*", "values": "as above"}, {"step": "Ru(C6H6)* → Ru* + C6H6*", "values": "as above"}, {"step": "C6H6* → C6H6(g)", "values": "as above"}, {"step": "CH2C(CH)CH2* → CH2C(C)CH2* + H*", "values": "as above"}, {"step": "CH2C(C)CH2* → CH2C(C)CH* + H*", "values": "as above"}, {"step": "CH2C(C)CH* → CH2CC* + CH*", "times": "1/3", "values": "as above"}, {"step": "CH2C(C)CH* → CH2C(C)C* + H*", "times": "2/3", "values": "as above"}, {"step": "CH2C(C)C* → CH2CC* + C*", "times": "2/3", "values": "as above"}, {"step": "CH2CC* → CH2C* + C*", "values": "as above"}, {"step": "CH2C* → CHC* + H*", "rev-vdW-DF2": [-0.1, 0.81, 6.2, 7.5, 8.4], "r²SCAN+rVV10": [-0.18, 0.77, 6.6, 7.8, 8.7], "optB88-vdW": [0.03, 0.94, 4.8, 6.3, 7.4], "RPBE": [0.05, 0.93, 4.9, 6.4, 7.4], "bonds_at_the_saddle": "C–H 1.48 Å", "log10_prefactor": 14.6}, {"step": "CH* + C* → CHC*", "times": "1/3", "values": "as above"}, {"step": "CHC* + C* → CCHC*", "times": "4/3", "values": "as above"}, {"step": "2 H* → H2*, with no saddle by assumption", "times": "7/3", "values": "as above"}, {"step": "H2* → H2(g)", "times": "7/3", "values": "as above"}, {"step": "Ru* → Ru(s)", "values": "as above"}]}, "by_thermodynamics": {"about": "Each reactant's most favourable overall reaction by itself or with the film, whatever its rate, among the calculated solids and this network's gases, by rev-vdW-DF2's free energy at 300 °C.", "Ru(C6H6)(tmm)": {"reaction": "Ru(C6H6)(tmm)(g) → Ru(s) + 7 C(s) + 3 CH4(g)", "electronic energy, and free energy at 200, 300 and 400 °C with each gas at 1 bar, in eV": {"rev-vdW-DF2": [-5.36, -6.56, -6.78, -6.99], "r²SCAN+rVV10": [-5.51, -6.7, -6.93, -7.14], "optB88-vdW": [-5.46, -6.66, -6.89, -7.1], "RPBE": [-4.43, -5.63, -5.85, -6.06]}, "agreement": "The functionals agree on the sign at 300 °C, where they differ by up to 1.08 eV, or 16% of its mean size."}, "HI": "none", "H2": "none"}, "decomposition_in_the_gas": {"method": "Single points in Gaussian bases in our DFT code, on PBE0-D3(BJ) structures, for the single steps that a search with the learned potential OrbMol-v2 found likeliest. Saddles have transition-state theory's rates, and bonds that break without one a ceiling, from rejoining at every collision. The rates are for 10 Pa of the vapour in 100 Pa of N2, and are forward ones alone, so less is lost where the products rejoin. Surfaces, chains and routes of several steps aren't counted, and can be far faster. Against 5 measured rates of silanes' and aluminium alkyls' eliminations at high pressure, the rates were off by a mean factor of 18.1 in ωB97M-V, 19.8 in PBE0-D3(BJ) and 86.0 in r²SCAN-D4. As free-energy barriers, in ωB97M-V, 8 differences between them of over 0.2 eV (0.68 on average) were 29% off, and 100% had the right sign. So ωB97M-V missed our pass mark (tenfold, with differences under 50% off and 85% right in sign). No transition metal's rate was checked, nor the slowing at low pressure. These rates aren't in the simulation.", "Ru(C6H6)(tmm)": {"fastest_at_400_°C": "Ru(C6H6)(tmm) → Ru(tmm) + C6H6", "doubts": ["Some of these results are doubtful; see the notes after them."], "log10 of a ceiling on the calculated channels' forward rate per second at 200, 300 and 400 °C": {"ωB97M-V": [-11.8, -6.5, -2.8], "PBE0-D3(BJ)": [-12.4, -7.0, -3.2], "r²SCAN-D4": [-13.9, -8.2, -4.2], "ωB97M(2)": [-18.7, -12.2, -7.6], "CCSD(T)": [-16.1, -10.0, -5.8]}, "notes_on_the_results": {"doubts": ["ωB97M-V's energy of Ru(C6H6)(tmm) → Ru(tmm) + C6H6 is 39 kJ/mol below CCSD(T)'s 324 (both electronic), so the main value is unsure.", "The energy of Ru(C6H6)(tmm) → Ru(tmm) + C6H6 by ωB97M(2) lies 44 kJ/mol outside the other functionals' 285 to 304 (all electronic). Either side may be wrong."]}}, "HI": {"fastest_at_400_°C": "HI → H + I", "log10 of a ceiling on the calculated channels' forward rate per second at 200, 300 and 400 °C": {"ωB97M-V": [-24.1, -18.8, -15.0], "PBE0-D3(BJ)": [-24.3, -18.9, -15.1], "r²SCAN-D4": [-24.6, -19.2, -15.3], "ωB97M(2)": [-24.9, -19.4, -15.6], "CCSD(T)": [-25.1, -19.6, -15.7]}}, "H2": {"fastest_at_400_°C": "H2 → 2 H", "log10 of a ceiling on the calculated channels' forward rate per second at 200, 300 and 400 °C": {"ωB97M-V": [-39.8, -31.6, -25.8], "PBE0-D3(BJ)": [-38.0, -30.1, -24.5], "r²SCAN-D4": [-39.4, -31.3, -25.6], "ωB97M(2)": [-39.8, -31.6, -25.8], "CCSD(T)": [-40.2, -31.9, -26.1]}}}}, "simulated_growth": {"about": "Simulated every 25 °C. Growth is the metal's atoms a nm² in the last cycle, and counts from 0.15. It's unlimited, as in chemical vapour deposition, if it's over 30 or if a dose of the precursor by itself still deposits over a quarter as much after 200 to 1,900 s of it, on the shared steps, which lack any traps or routes that this cycle's add. That deposit may then still be changing, by tenfold or more. What one reactant deposits otherwise is named at about that share, and etching is a net loss of the metal. Such rates assume an endless supply of gas. Self-limited growth needn't be saturated, since the cycle may clear the residues that stop a reactant by itself. A window is where growth is self-limited, the metal's share of the deposit is within 9 at.% of the film's, the precursor doesn't go on depositing with its residues, and no foreign solid is named. One is named only if it's favoured at the end of every dose (in unlimited growth, of the precursor's), among the elements and the incomplete set of compounds, nearly all binary, that were calculated. The face also has to hold over one atom a nm² of each of its foreign elements, even if only in whole ligands, so a solid may be favoured within a window too. Of several, the one that gains most for each of its atoms is named, though another may be more stable. All four functionals put every checked deposition from a halide, a carbonyl or RuO4 too far uphill, by about half of its enthalpy's mean size, so a lack of growth, or etching, may be false even where they agree.", "doubt": "The precursor's carbon has no sink in the model's main runs, so any that stays shuts the face, and limits the growth by assumption. A lack of deposition by the precursor alone, or a window's upper end, is therefore no sign that it's stable. In the other limit, if its carbon can also become graphite with no barrier, which may be too easy, the precursor alone first goes on depositing at 275 °C in rev-vdW-DF2. Only bare C atoms and chains become graphite, so any other fragments can jam the face, and delay that by over 100 K.", "rev-vdW-DF2": {"outcomes": {"50 to 125 °C": "no growth of Ru, with solid C favoured", "150 °C": "self-limited growth, with solid C favoured", "175 to 200 °C": "no growth of Ru, with solid C favoured", "225 to 650 °C": "self-limited growth, with solid C favoured"}, "°C": [100, 150, 200, 250, 300, 350, 400], "Ru in a cycle": [0.0095, 0.17, 0.021, 0.91, 1.3, 1.3], "Ru from the precursor alone, with no sink for its carbon": [0, 0, 0, 0, 0, 0, 0], "Ru from the precursor alone, if its residues can form solids, and its carbon graphite, with no barrier": [0, 0, 0.0085, 0, 5.3, 26, 970], "still_changing_in_the_last_cycle": "50 and 150 to 200 °C", "earlier_cycles_that_did_grow_where_the_last_doesn't,_if_ten_or_more": {"75 °C": 25, "100 °C": 25, "125 °C": 47, "200 °C": 27}, "C left in broken ligands by its first dose": [14, 14, 14, 15, 15, 16, 16], "at_125_°C_where_the_cycles_give_no_growth": {"left_on_each_nm2": {"I*": 6.9, "CCHC*": 3.2, "H*": 2.1, "CH*": 1.3}, "most_limiting_step": "None was confirmed. Making Ru(C6H6)(tmm)* → Ru(CH2C(CH)CH2)(C6H6)* + H* ten times faster both ways raises the growth a few cycles later from 0.016 to 0.057, the most of 20 tried that pile up no residue, but that gain fades. Over the last 20 of 200 more cycles the mean growth is 0.014 with that haste, and 0.01 without. No other step was followed so long."}}, "r²SCAN+rVV10": {"outcomes": {"50 to 225 °C": "no growth of Ru, with solid C favoured", "250 to 275 °C": "self-limited growth, with solid C favoured", "300 to 650 °C": "self-limited growth"}, "°C": [100, 150, 200, 250, 300, 350, 400], "Ru in a cycle": [0.0056, 0.086, 0.14, 0.59, 2.6, 2.9, 2.8], "Ru from the precursor alone, with no sink for its carbon": [0, 0, 0, 0, 0, 0, 0], "Ru from the precursor alone, if its residues can form solids, and its carbon graphite, with no barrier": [0, 0, 0, 2.9, 4.7, 5.8, 29], "still_changing_in_the_last_cycle": "50 °C", "C left in broken ligands by its first dose": [13, 12, 12, 14, 15, 15, 16], "at_225_°C_where_the_cycles_give_no_growth": {"left_on_each_nm2": {"I*": 6.9, "CCHC*": 2.9, "H*": 0.56}, "most_limiting_step": "CH3* + H* → CH4*, in the dose and purge of H2. Its barrier on the bare face is 1.28 eV. Made ten times faster both ways, it raises the growth a few cycles later from 0.12 to 1.7, the most of 26 tried that pile up no residue. Over the last 20 of 200 more cycles the mean growth is 1.7 with that haste, and 0.12 without."}}, "optB88-vdW": {"outcomes": {"50 to 200 °C": "no growth of Ru, with solid C favoured", "225 to 650 °C": "self-limited growth, with solid C favoured"}, "°C": [100, 150, 200, 250, 300, 350, 400], "Ru in a cycle": [0.039, 0.12, 0.023, 1.1, 1.4, 1.7, 2.0], "Ru from the precursor alone, with no sink for its carbon": [0, 0, 0, 0, 0, 0, 0], "Ru from the precursor alone, if its residues can form solids, and its carbon graphite, with no barrier": [0, 0, 0, 0, 5.0, 80, 2200], "still_changing_in_the_last_cycle": "100 to 175 °C", "earlier_cycles_that_did_grow_where_the_last_doesn't,_if_ten_or_more": {"50 °C": 34, "75 °C": 25, "100 °C": 29, "125 °C": 39, "175 °C": 25, "200 °C": 32}, "C left in broken ligands by its first dose": [15, 14, 15, 15, 15, 16, 16], "at_200_°C_where_the_cycles_give_no_growth": {"left_on_each_nm2": {"I*": 6.9, "CCHC*": 3.6, "CCHCHC*": 0.59, "CCHCHCCHC*": 0.4}, "most_limiting_step": "CH3* + H* → CH4*, in the dose and purge of H2. Its barrier on the bare face is 1.06 eV. Made ten times faster both ways, it raises the growth a few cycles later from 0.023 to 0.1, the most of 22 tried that pile up no residue. Over the last 20 of 200 more cycles the mean growth is 0.48 with that haste, and 0.022 without."}}, "RPBE": {"outcomes": {"50 to 400 °C": "no growth of Ru", "425 to 600 °C": "no growth of Ru, with solid C favoured", "625 to 650 °C": "no growth of Ru"}, "°C": [100, 150, 200, 250, 300, 350, 400], "Ru in a cycle": [0, 0, 0, 0, 0, 0, 0], "Ru from the precursor alone, with no sink for its carbon": [0, 0, 0, 0, 0, 0, 0], "Ru from the precursor alone, if its residues can form solids, and its carbon graphite, with no barrier": [0, 0, 0, 0, 0, 0, 0], "C left in broken ligands by its first dose": [0, 0, 0, 0, 0.012, 0.025, 0.049], "at_400_°C_where_the_cycles_give_no_growth": {"left_on_each_nm2": {"I*": 4.4, "C*": 1.3}, "most_limiting_step": "None was found within a few cycles, but making CH3* + H* → CH4* ten times faster both ways helps later. Over the last 20 of 200 more cycles the mean growth is 0.0037 with that haste, and 0.0021 without. No other step was followed so long."}}, "rev-vdW-DF2, if every adsorbate crowds every other": {"50 to 400 °C": "no growth of Ru, with solid C favoured", "425 to 650 °C": "self-limited growth, with solid C favoured"}, "rev-vdW-DF2, if a metal atom can join or leave the film with one halogen, as at a kink": {"50 to 125 °C": "no growth of Ru, with solid C favoured", "150 °C": "self-limited growth, with solid C favoured", "175 to 200 °C": "no growth of Ru, with solid C favoured", "225 to 650 °C": "self-limited growth, with solid C favoured"}}, "one_simulated_cycle": {"about": "Cycle 5 of rev-vdW-DF2's simulation at 300 °C, on each nm². Only the largest amounts are given.", "doses": [{"dose": "Ru(C6H6)(tmm)", "gases_given_off_less_taken_up": {"H2(g)": 2.1, "C6H6(g)": 1.0}, "left_after_its_purge": {"I*": 6.9, "CCHC*": 3.9, "CH2CC*": 1.1, "CCHCHC*": 0.11}}, {"dose": "HI", "gases_given_off_less_taken_up": {"HI(g)": -12, "H2(g)": 6.3, "I2(g)": 6.2, "I(g)": 0.0088}, "left_after_its_purge": {"I*": 6.9, "CCHC*": 4.3, "CH2CC*": 0.89}}, {"dose": "H2", "gases_given_off_less_taken_up": {"H2(g)": -5.2, "CH4(g)": 1.3, "C2H4(g)": 1.3, "CH3CHCH2(g)": 0.56}, "left_after_its_purge": {"I*": 6.9, "CCHC*": 2.6, "C*": 1.9, "CCHCHC*": 0.06}}]}, "simulated_window_up_to_400_°C": {"rev-vdW-DF2": "none", "r²SCAN+rVV10": "300 to 400 °C", "optB88-vdW": "none", "RPBE": "none", "agreement": "The functionals disagree on whether there is one.", "rev-vdW-DF2, if every adsorbate crowds every other": "none", "rev-vdW-DF2, if a metal atom can join or leave the film with one halogen, as at a kink": "none", "what the precursor's own deposition leaves of each window if its carbon can also become graphite with no barrier": {"r²SCAN+rVV10": "none"}, "self-limited growth, without the window's other conditions": {"rev-vdW-DF2": "150 and 225 to 400 °C", "r²SCAN+rVV10": "250 to 400 °C", "optB88-vdW": "225 to 400 °C", "RPBE": "none"}}}